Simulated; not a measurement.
{"formula": "SrMg2Au2In", "space_group": "P-3m1", "property": "plasma frequency and Fermi velocity", "method": {"name": "r²SCAN", "program": "The DFT code and BoltzTraP2 26.3.1", "known_error": "In our tests on 28 metals, its plasma frequencies missed the measured ones by 13% in the median and were mostly too high, most of all in the magnets Fe and FeSn, at 1.7 and 2.6 times the measured."}, "notes": ["BoltzTraP2 interpolated the bands from 173 irreducible k-points. The sums over the Fermi surface are at 300 K, without spin–orbit coupling. The plasma frequency is Drude's, unscreened. All electrons are taken to have one mean free path λ, which isn't calculated. Correlations that make electrons heavier are left out."], "structure": {"cell": {"a": 4.692, "c": 7.374}, "sites": [["Sr", "1a", 0, 0, 0], ["Mg", "2d", "1/3", "2/3", 0.3293], ["Au", "2d", "1/3", "2/3", 0.7185], ["In", "1b", 0, 0, 0.5]], "relaxed_in": "r²SCAN", "starting_structure": "a calculated one from the Alexandria database"}, "values": {"plasma_frequency_eV": 4.98, "rms_fermi_velocity_1e5_m_per_s": 7.86, "resistivity_times_mean_free_path_1e-16_ohm_m2": 17.0, "lowest_plasma_frequency_eV": 3.37, "highest_plasma_frequency_eV": 5.62, "resistivity_times_mean_free_path_along_best_axis_1e-16_ohm_m2": 14.4, "resistivity_times_mean_free_path_along_worst_axis_1e-16_ohm_m2": 26.6}, "ground_state": {"method": "r²SCAN", "program": "dft", "energy_above_hull_meV_per_atom": 69, "magnetic_order": "none"}, "notes_on_the_results": {"notes": ["The plasma frequency is 5.62 eV in the ab plane and 3.37 along c, with a root mean square of 4.98. On their own k-mesh, these sums have 0.36 states per eV and atom at the Fermi level.", "The resistivity times λ is 14.4 × 10⁻¹⁶ Ω m² in the ab plane and 26.6 along c, with a harmonic mean of 17.0."]}, "run_times": {"this_property": ["r²SCAN single point with band energies, 2 runs (6 atoms, 450 k-points): 14 s (bands at 80 k-points) and 20 s (bands at 173 k-points) on 4 vCPUs (AMD EPYC).", "r²SCAN single point with band energies (6 atoms, 450 k-points, bands at 320 k-points): 12 s on 16 vCPUs (AMD EPYC).", "BoltzTraP2, band interpolation and Boltzmann transport, 2 runs (6 atoms, 5 bands): 13 s (80 irreducible k-points) and 15 s (173 irreducible k-points) on 4 vCPUs (Intel Xeon).", "Together these used 7.3 vCPU-minutes."]}}